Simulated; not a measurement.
{"formula": "Rb3NaMn2Br8", "space_group": "P-3m1", "property": "orbital make-up of the electronic states", "method": {"name": "r²SCAN+U+rVV10 (U = 1.7 eV on Mn), with Löwdin's projections of the states", "program": "our DFT code", "known_error": "In our tests on eleven compounds of Cr to Ni, VASP's U, which acts on other orbitals than our DFT code's, gave the d states 1 to 9 points more of the valence edge, in one made the lowest empty state another band's, and moved the d states' centre up by up to 0.4 eV and the anion's p down by up to 0.6 in the five where those were compared, while another choice of orbitals often changes a share by 10 to 60% of itself."}, "notes": ["Our DFT code projects the states on free atoms' orbitals, made orthogonal by Löwdin's method, and our own script averages over energy, so counts and shares are approximate.", "A shell's centre is the mean energy of the middle 80% of its filled states, over all its element's atoms, and its marks are the means around their 10% and 90% points. Its count includes its share of the bonds, so a formally empty shell has one too.", "Energies are from the valence-band top, and states are counted down to −12 eV, or −17 for Rb 4p and Br 4p. A shell may have gaps between its marks, so its centre is a mean and needn't be a level. Weight in a distant band can pull a mark far out, and the centre too.", "The U lowers the filled states of the shell that it acts on and raises the empty ones, so these figures depend on its size.", "The shares of the highest filled and the lowest empty state are means over any states that are degenerate with them. Those within 0.3 eV can differ, since a flatter band nearby can outweigh that state.", "These states are calculated without spin–orbit coupling, which would split Br 4p and Rb 4p.", "The remaining notes are on the crystal's structure and ground state.", "In our tests on five chlorides and bromides, the gap in r²SCAN with a U was up to 1.5 eV too narrow.", "r²SCAN+U+rVV10 can choose the wrong magnetic order, or give one to a crystal that really has none."], "caution": "Some of these results are doubtful; see the notes after them.", "values": {"filled_shells": {"Rb 4p": {"electrons_per_atom": 6.0, "centre_eV": -9.7, "lower_mark_eV": -9.8, "upper_mark_eV": -9.6}, "Mn 3d": {"electrons_per_atom": 5.2, "centre_eV": -2.79, "lower_mark_eV": -3.6, "upper_mark_eV": -0.5}, "Br 4p": {"electrons_per_atom": 5.7, "centre_eV": -1.48, "lower_mark_eV": -3.0, "upper_mark_eV": -0.5}}, "shares_within_0.3_eV_of_the_valence_band_top_percent": {"Br 4p": 79, "Mn 3d": 20, "the rest": 1}, "shares_within_0.3_eV_of_the_conduction_band_bottom_percent": {"Mn 3d": 32, "Br 4p": 4, "the rest": 65}, "shares_of_the_highest_filled_state_percent": {"Br 4p": 81, "Mn 3d": 19, "the rest": 1}, "shares_of_the_lowest_empty_state_percent": {"Mn 3d": 11, "Br 4p": 2, "the rest": 86}}, "structure": {"cell": {"a": 7.639, "c": 9.653}, "sites": [["Rb", "1a", 0, 0, 0], ["Rb", "2d", "1/3", "2/3", 0.3953], ["Na", "1b", 0, 0, 0.5], ["Mn", "2d", "1/3", "2/3", 0.8063], ["Br", "2d", "1/3", "2/3", 0.0587], ["Br", "6i", 0.1639, 0.8361, 0.6896]], "relaxed_in": "r²SCAN+U+rVV10 (U = 1.7 eV on Mn)", "starting_structure": "a calculated one from the Alexandria database"}, "ground_state": {"method": "r²SCAN+U+rVV10", "program": "our DFT code", "energy_above_hull_meV_per_atom": 60, "magnetic_order": "antiferromagnetic"}, "notes_on_the_results": {"notes": ["The highest energy at which Rb 4p holds most of the states is −9.63 eV, and the next band begins 5.75 eV above that.", "The rest of the states lies in shells that aren't named, such as most elements' outer s, or in no orbital, as between the atoms. At the conduction-band bottom it is so large that the named shells are a poor description. Most metals' empty p shells aren't projected on, so their neighbours' counts and shares take in part of that weight."]}, "run_times": {"this_property": ["Our DFT code, r²SCAN+U+rVV10 single point with density of states (28 atoms, 36 k-points, 240-point k-mesh for the density of states, spin-polarised): 10 min on 16 vCPUs (Intel Xeon)."]}}